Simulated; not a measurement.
{"formula": "AcCoSeO6", "space_group": "P312", "property": "relaxed structure and formation energy", "method": {"name": "r²SCAN+U (U = 2.3 eV on Co)", "program": "dft", "known_error": "On oxides and halides with a U in our tests, it missed measured formation enthalpies by 0.03 eV per atom and volumes by 1% on average."}, "notes": ["A learned potential took the relaxation's first steps, and DFT finished it. No distortion of lower symmetry was looked for, except any that an order of spins or orbitals brings, so the crystal may be unstable against one.", "The values with spin–orbit coupling rest on a further run, with no atom moved. All the others leave it out.", "The hull is built from a list of measured and predicted phases of these elements, in the same method. Most of those were relaxed by a learned potential and then loosely by DFT, which in a few left the potential's cell as it was.", "The energies of the metals with a U, and of O₂, F₂ and Cl₂, each have a shift that is fitted to measured formation enthalpies.", "The formation energy is relative to Co's fitted energy, fcc Ac, trigonal Se and O₂'s fitted energy.", "Our list of phases has no other structure of this formula, so none was compared.", "Actinium has no stable isotope, so this crystal is radioactive.", "In a compound of low-spin Fe, Co or Ni without moments, the gap in r²SCAN+U can be too wide as well as too narrow."], "structure": {"cell": {"a": 4.928, "c": 5.4}, "sites": [["Co", "1a", 0, 0, 0], ["Ac", "1d", "1/3", "2/3", 0.5], ["Se", "1e", "2/3", "1/3", 0], ["O", "6l", 0.3479, 0.0538, 0.8088]], "relaxed_in": "r²SCAN+U (U = 2.3 eV on Co)", "before_relaxation": {"source": "a calculated one from the Alexandria database", "space_group": "P312", "cell": {"a": 4.99, "c": 5.4}, "sites": [["Co", "1a", 0, 0, 0], ["Ac", "1d", "1/3", "2/3", 0.5], ["Se", "1e", "2/3", "1/3", 0], ["O", "6l", 0.3459, 0.0535, 0.8056]]}}, "values": {"formation_energy_eV_per_atom": -1.85, "energy_above_hull_meV_per_atom": 46, "band_gap_eV": 2.94, "gap_is_direct": true, "least_direct_gap_eV": 2.94, "density_g_per_cm3": 6.74, "volume_Å3_per_atom": 12.62, "magnetic_order": "none", "formation_energy_with_spin_orbit_eV_per_atom": -1.848, "band_gap_with_spin_orbit_eV": 2.9, "least_direct_gap_with_spin_orbit_eV": 2.9, "dimensions_of_bonding": 3, "is_polar": false, "nearest_neighbours_Å": {"Se–O": 1.81, "Co–O": 1.9, "Ac–O": 2.51}, "neighbours": {"Co": "6 O at 1.90 Å [CoO₆ octahedron, angles 77 to 97°]", "Ac": "6 O at 2.51 Å [AcO₆ octahedron, angles 81 to 101°]", "Se": "6 O at 1.81 Å [SeO₆ octahedron, angles 82 to 97°]", "O": "1 Se at 1.81 Å, 1 Co at 1.90 Å (Se–O–Co 100°) and 1 Ac at 2.51 Å"}, "shortest_distances_of_other_pairs_Å": {"Co–Ac": 3.92}, "lowest_mixture_of_other_formulas": [{"formula": "Ac2(SeO4)3", "space_group": "C2/c", "share_of_atoms": 0.472, "formation_energy_eV_per_atom": -1.88, "structure_is_by_analogy": true}, {"formula": "Co3O4", "space_group": "Fd-3m", "share_of_atoms": 0.259, "formation_energy_eV_per_atom": -1.309, "structure_is_from": "the Materials Project"}, {"formula": "Ac2O2(SeO4)", "space_group": "C2/c", "share_of_atoms": 0.25, "formation_energy_eV_per_atom": -2.675, "structure_is_by_analogy": true}, {"formula": "O2", "share_of_atoms": 0.018}], "energy_above_that_mixture_meV_per_atom": 46}, "notes_on_the_results": {"notes": ["Through its 6 O, Co shares edges with 3 Se, and corners with 6 Ac. Through its 6 O, Ac shares corners with 6 Co and 6 Se. Through its 6 O, Se shares edges with 3 Co, and corners with 6 Ac.", "The relaxed crystal is itself among the listed phases, one from Alexandria.", "This is the lowest state found from five collinear starts. With the two compared states relaxed and with the full k-points, this state lies 465 meV per Co below parallel spins. Of the final runs with clear moments, the lowest is antiferromagnetic, with moments of up to 3.0 μB, and lies 451 meV per Co above the ground state.", "Occupations of the d shells' natural orbitals, out of 1 for each spin, with U = 2.3 eV on Co: Co, 0.99 × 3, 0.33 × 2 in both spins.", "A run that starts from free atoms' orbitals, with high parallel spins, ends instead in another insulating state with moments of 3.0 μB. That lies 102 meV per atom above the lowest state that a search of the orbitals finds, with both on a starting guess that a learned potential had relaxed and DFT hadn't.", "The band gap is direct, at a point near k = (0.67, −0.33, 0.06). Here k is in the reciprocal axes of the conventional cell."]}, "run_times": {"relaxation_and_ground_state": ["The learned potential PET-OMat, first guess at the structure, which DFT may not use (9 atoms): 14 s on 4 vCPUs (AMD EPYC).", "r²SCAN+U single point, 11 runs: from 13 s (9 atoms, 4×4×4 k-mesh, light settings) to 1.8 min (9 atoms, 448 k-points, spin-polarised) on 4 vCPUs (Intel Xeon), summing to 8.5 min.", "r²SCAN+U single point, 3 runs (18 atoms, spin-polarised): from 27 s (90 k-points, light settings) to 90 s (180 k-points) on 16 vCPUs (Intel Xeon), summing to 2.5 min.", "r²SCAN+U search for the lowest filling of the orbitals, 2 runs (9 atoms, 3×3×3 k-mesh, spin-polarised, light settings): 2.0 to 2.2 min each on 4 vCPUs (Intel Xeon).", "r²SCAN+U relaxation, 3 runs (9 atoms): from 71 s (81 k-points, spin-polarised, 2 steps) to 2.1 min (81 k-points, spin-polarised, 6 steps) on 4 vCPUs (Intel Xeon), summing to 4.8 min.", "r²SCAN+U relaxation, 2 runs (18 atoms, 36 k-points, spin-polarised): 84 s (2 steps) and 4.0 min (10 steps) on 16 vCPUs (Intel Xeon).", "r²SCAN+U single point with band energies, 2 runs (9 atoms, 448 k-points): 42 s (bands at 16 k-points) and 70 s (bands at 96 k-points) on 4 vCPUs (Intel Xeon).", "r²SCAN+U+SOC single point with band energies (9 atoms, 4×4×4 k-mesh, bands at 12 k-points): 82 s on 4 vCPUs (Intel Xeon).", "Together these used 3.5 vCPU-hours."]}}